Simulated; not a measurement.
{"material": "Ge/Si₀.₂₈₁₂₅Ge₀.₇₁₈₇₅ on Si₀.₂₅Ge₀.₇₅(001)", "family": "junctions of silicon, germanium and tin", "design": {"substrate": "Si0.25Ge0.75", "face": "001", "first": "Ge", "second": "Si0.28125Ge0.71875"}, "junction": "Ge/Si₀.₂₈₁₂₅Ge₀.₇₁₈₇₅ on Si₀.₂₅Ge₀.₇₅(001)", "substrate": "Si0.25Ge0.75", "face": "001", "method": "VASP. Each layer is strained to the substrate's lattice and relaxed in r²SCAN+rVV10. Its band edges are HSE06's, plus the shift that spin–orbit coupling gives the valence edge in r²SCAN. A superlattice of the two, relaxed in r²SCAN, lines them up. An alloy's conduction edge is the centre of its lowest unfolded valley. Its valence edge comes from the centre of its cell's three top levels, split again by the standard three-band formula, with its parents' calculated splitting under this strain and the cell's own strength of spin–orbit coupling.", "check_against_measurements": {"summary": "Against 19 measured junctions on (001), the barrier for holes missed by 0.10 eV on average, which passed narrowly. Most were measured by only one laboratory each, 17 have pure silicon as one side, and only three differ in tin, by up to 10%. The four barriers for electrons all join silicon to alloys with at most 35% germanium, so those in germanium-rich or tin alloys are unchecked, as are junctions of germanium with its tin alloys, the (110) face and the gaps.", "properties": {"barrier for holes": {"bar": "met", "least_change_taken_as_resolved": "0.2 eV"}, "barrier for electrons": {"bar": "missed, with only four measured junctions against the six needed, though those were 0.05 eV off on average", "least_change_taken_as_resolved": "0.2 eV"}}}, "limits": "The atoms are at rest and the interfaces abrupt. Each layer is taken as coherent and uniform, whether or not it could be grown so. This method's gaps are mostly too small, by up to about 0.3 eV in cubic III–V compounds, 0.5 in cubic II–VI ones and 0.9 in ZnO, so it can close a narrow gap that is really open. Against the centre of the top levels in cells of 256 atoms, in r²SCAN without spin–orbit coupling, an alloy's valence edge was mostly within 0.04 eV, but up to 0.12 too low in alloys of very unlike anions, whose highest, partly localised level lay up to 0.18 above it. The small cell also mixes the valleys, so the conduction edge can lie 0.3 eV above the cell's lowest level, and is then uncertain by about 0.1.", "definition": "A barrier is the step in energy that a carrier meets in passing from the first layer into the second, as the mean of the superlattice's two interfaces. For electrons it is the second layer's conduction edge less the first's, and for holes the first layer's valence edge less the second's.", "barriers_eV": {"HSE06": {"electrons": -0.067, "holes": 0.253}, "HSE06 with spin–orbit coupling": {"electrons": -0.067, "holes": 0.28}}, "alignment_as_calculated": "of type II, with electrons in the second layer and holes in the first, whose edges lie 0.64 eV apart, though its smaller barrier is near enough to zero for the method's error to change the type", "first_layer": {"material": "Ge", "cell": "four atoms", "unstrained_a_by_Vegards_law_A": 5.65, "mean_strain_in_plane_percent": -0.96, "strain_along_growth_axis_percent": 0.76, "mean_tensile_stress_in_plane_GPa": -1.5, "mean_bond_lengths_A": {"Ge–Ge": 2.437}, "band_gap_eV": {"HSE06": 0.8, "HSE06 with spin–orbit coupling": 0.704}, "HSE06_valleys_above_conduction_edge_eV": {"L": [0.0, 0.0, 0.0, 0.0], "Δ": [0.13, 0.13, 0.3], "Γ": [0.17], "X": [0.34, 0.34, 0.48]}, "r2SCAN_splitting_of_top_two_valence_bands_eV": 0.078, "structure_before_relaxing": {"cell_A": [[3.957, 0.0, 0.0], [0.0, 3.957, 0.0], [0.0, 0.0, 5.701]], "symbols": ["Ge", "Ge", "Ge", "Ge"], "positions_A": [[0.0, 0.0, 0.713], [1.978, 0.0, 2.138], [1.978, 1.978, 3.563], [0.0, 1.978, 4.989]]}, "structure_after_relaxing": {"cell_A": [[3.957, 0.0, 0.0], [0.0, 3.957, 0.0], [0.0, 0.0, 5.693]], "symbols": ["Ge", "Ge", "Ge", "Ge"], "positions_A": [[0.0, -0.0, 0.712], [1.978, 0.0, 2.135], [1.978, 1.978, 3.558], [-0.0, 1.978, 4.981]]}}, "second_layer": {"material": "Si0.28125Ge0.71875", "cell": "one special quasirandom structure of 32 atoms", "unstrained_a_by_Vegards_law_A": 5.589, "mean_strain_in_plane_percent": 0.13, "strain_along_growth_axis_percent": -0.29, "mean_tensile_stress_in_plane_GPa": 0.4, "mean_bond_lengths_A": {"Ge–Ge": 2.442, "Si–Ge": 2.402, "Si–Si": 2.368}, "band_gap_eV": {"HSE06": 0.987, "HSE06 with spin–orbit coupling": 0.917}, "HSE06_valleys_above_conduction_edge_eV": {"Δ": [0.07, 0.06, 0.0], "X": [0.2, 0.16, 0.09], "L": [0.17, 0.17, 0.14, 0.16], "Γ": [0.79]}, "splitting_of_top_two_valence_bands_from_its_parents_under_this_strain_eV": 0.011, "small_cells_own_highest_level_above_the_valence_edge_eV": 0.002, "structure_before_relaxing": {"cell_A": [[7.914, 0.0, 0.0], [0.0, 7.914, 0.0], [0.0, 0.0, 11.165]], "symbols": ["Si", "Si", "Si", "Ge", "Ge", "Si", "Ge", "Ge", "Ge", "Ge", "Ge", "Si", "Ge", "Ge", "Ge", "Si", "Ge", "Si", "Ge", "Ge", "Ge", "Ge", "Ge", "Ge", "Si", "Ge", "Ge", "Ge", "Ge", "Ge", "Ge", "Si"], "positions_A": [[0.0, 0.0, 0.698], [1.978, 0.0, 2.093], [1.978, 1.978, 3.489], [0.0, 1.978, 4.885], [0.0, 0.0, 6.28], [1.978, 0.0, 7.676], [1.978, 1.978, 9.071], [0.0, 1.978, 10.467], [0.0, 3.957, 0.698], [1.978, 3.957, 2.093], [1.978, 5.935, 3.489], [0.0, 5.935, 4.885], [0.0, 3.957, 6.28], [1.978, 3.957, 7.676], [1.978, 5.935, 9.071], [0.0, 5.935, 10.467], [3.957, 0.0, 0.698], [5.935, 0.0, 2.093], [5.935, 1.978, 3.489], [3.957, 1.978, 4.885], [3.957, 0.0, 6.28], [5.935, 0.0, 7.676], [5.935, 1.978, 9.071], [3.957, 1.978, 10.467], [3.957, 3.957, 0.698], [5.935, 3.957, 2.093], [5.935, 5.935, 3.489], [3.957, 5.935, 4.885], [3.957, 3.957, 6.28], [5.935, 3.957, 7.676], [5.935, 5.935, 9.071], [3.957, 5.935, 10.467]]}, "structure_after_relaxing": {"cell_A": [[7.914, 0.0, 0.0], [0.0, 7.914, 0.0], [0.0, 0.0, 11.145]], "symbols": ["Si", "Si", "Si", "Ge", "Ge", "Si", "Ge", "Ge", "Ge", "Ge", "Ge", "Si", "Ge", "Ge", "Ge", "Si", "Ge", "Si", "Ge", "Ge", "Ge", "Ge", "Ge", "Ge", "Si", "Ge", "Ge", "Ge", "Ge", "Ge", "Ge", "Si"], "positions_A": [[0.004, -0.022, 0.724], [1.951, 0.013, 2.084], [1.977, 1.952, 3.439], [0.03, 1.969, 4.843], [0.031, -0.029, 6.27], [1.979, -0.013, 7.675], [1.974, 1.949, 9.043], [0.004, 1.942, 10.475], [0.009, 3.98, 0.674], [2.001, 3.941, 2.084], [1.952, 5.961, 3.471], [0.005, 5.942, 4.864], [0.004, 3.984, 6.234], [1.969, 3.97, 7.673], [1.979, 5.967, 9.096], [0.009, 5.971, 10.481], [3.953, -0.026, 0.73], [5.963, -0.01, 2.064], [5.936, 1.948, 3.443], [3.927, 1.96, 4.843], [3.927, -0.002, 6.293], [5.936, -0.009, 7.669], [5.94, 1.974, 9.066], [3.952, 1.995, 10.474], [3.948, 3.984, 0.682], [5.914, 3.97, 2.062], [5.963, 5.968, 3.478], [3.953, 5.952, 4.864], [3.952, 3.957, 6.257], [5.944, 3.966, 7.668], [5.935, 5.94, 9.119], [3.948, 5.923, 10.481]]}}, "superlattice_before_relaxing": {"cell_A": [[7.914, 0.0, 0.0], [0.0, 7.914, 0.0], [0.0, 0.0, 33.796]], "symbols": ["Ge", "Ge", "Ge", "Ge", "Ge", "Ge", "Ge", "Ge", "Ge", "Ge", "Ge", "Ge", "Ge", "Ge", "Ge", "Ge", "Ge", "Ge", "Ge", "Ge", "Ge", "Ge", "Ge", "Ge", "Ge", "Ge", "Ge", "Ge", "Ge", "Ge", "Ge", "Ge", "Ge", "Ge", "Ge", "Ge", "Ge", "Ge", "Ge", "Ge", "Ge", "Ge", "Ge", "Ge", "Ge", "Ge", "Ge", "Ge", "Si", "Si", "Si", "Ge", "Ge", "Si", "Ge", "Ge", "Ge", "Ge", "Ge", "Si", "Ge", "Ge", "Ge", "Si", "Ge", "Si", "Ge", "Ge", "Ge", "Ge", "Ge", "Ge", "Si", "Ge", "Ge", "Ge", "Ge", "Ge", "Ge", "Si", "Si", "Si", "Si", "Ge", "Ge", "Ge", "Ge", "Si", "Ge", "Si", "Ge", "Ge", "Si", "Ge", "Ge", "Ge"], "positions_A": [[0.0, 0.0, 0.712], [1.978, 0.0, 2.135], [1.978, 1.978, 3.558], [0.0, 1.978, 4.981], [0.0, 0.0, 6.404], [1.978, 0.0, 7.828], [1.978, 1.978, 9.251], [0.0, 1.978, 10.674], [0.0, 0.0, 12.097], [1.978, 0.0, 13.52], [1.978, 1.978, 14.944], [0.0, 1.978, 16.367], [0.0, 3.957, 0.712], [1.978, 3.957, 2.135], [1.978, 5.935, 3.558], [0.0, 5.935, 4.981], [0.0, 3.957, 6.404], [1.978, 3.957, 7.828], [1.978, 5.935, 9.251], [0.0, 5.935, 10.674], [0.0, 3.957, 12.097], [1.978, 3.957, 13.52], [1.978, 5.935, 14.944], [0.0, 5.935, 16.367], [3.957, 0.0, 0.712], [5.935, 0.0, 2.135], [5.935, 1.978, 3.558], [3.957, 1.978, 4.981], [3.957, 0.0, 6.404], [5.935, 0.0, 7.828], [5.935, 1.978, 9.251], [3.957, 1.978, 10.674], [3.957, 0.0, 12.097], [5.935, 0.0, 13.52], [5.935, 1.978, 14.944], [3.957, 1.978, 16.367], [3.957, 3.957, 0.712], [5.935, 3.957, 2.135], [5.935, 5.935, 3.558], [3.957, 5.935, 4.981], [3.957, 3.957, 6.404], [5.935, 3.957, 7.828], [5.935, 5.935, 9.251], [3.957, 5.935, 10.674], [3.957, 3.957, 12.097], [5.935, 3.957, 13.52], [5.935, 5.935, 14.944], [3.957, 5.935, 16.367], [0.004, 7.892, 17.802], [1.951, 0.013, 19.163], [1.977, 1.952, 20.518], [0.03, 1.969, 21.921], [0.031, 7.885, 23.348], [1.979, 7.901, 24.753], [1.974, 1.949, 26.121], [0.004, 1.942, 27.553], [0.009, 3.98, 17.753], [2.001, 3.941, 19.163], [1.952, 5.961, 20.55], [0.005, 5.942, 21.943], [0.004, 3.984, 23.313], [1.969, 3.97, 24.752], [1.979, 5.967, 26.174], [0.009, 5.971, 27.56], [3.953, 7.888, 17.808], [5.963, 7.903, 19.142], [5.936, 1.948, 20.522], [3.927, 1.96, 21.921], [3.927, 7.912, 23.372], [5.936, 7.904, 24.748], [5.94, 1.974, 26.144], [3.952, 1.995, 27.552], [3.948, 3.984, 17.76], [5.914, 3.97, 19.14], [5.963, 5.968, 20.556], [3.953, 5.952, 21.943], [3.952, 3.957, 23.335], [5.944, 3.966, 24.746], [5.935, 5.94, 26.198], [3.948, 5.923, 27.56], [0.004, 7.892, 28.947], [1.951, 0.013, 30.308], [1.977, 1.952, 31.663], [0.03, 1.969, 33.066], [0.009, 3.98, 28.898], [2.001, 3.941, 30.308], [1.952, 5.961, 31.695], [0.005, 5.942, 33.088], [3.953, 7.888, 28.953], [5.963, 7.903, 30.287], [5.936, 1.948, 31.667], [3.927, 1.96, 33.066], [3.948, 3.984, 28.905], [5.914, 3.97, 30.285], [5.963, 5.968, 31.701], [3.953, 5.952, 33.088]]}, "superlattice_after_relaxing": {"cell_A": [[7.914, 0.0, 0.0], [0.0, 7.914, 0.0], [0.0, 0.0, 33.796]], "symbols": ["Ge", "Ge", "Ge", "Ge", "Ge", "Ge", "Ge", "Ge", "Ge", "Ge", "Ge", "Ge", "Ge", "Ge", "Ge", "Ge", "Ge", "Ge", "Ge", "Ge", "Ge", "Ge", "Ge", "Ge", "Ge", "Ge", "Ge", "Ge", "Ge", "Ge", "Ge", "Ge", "Ge", "Ge", "Ge", "Ge", "Ge", "Ge", "Ge", "Ge", "Ge", "Ge", "Ge", "Ge", "Ge", "Ge", "Ge", "Ge", "Si", "Si", "Si", "Ge", "Ge", "Si", "Ge", "Ge", "Ge", "Ge", "Ge", "Si", "Ge", "Ge", "Ge", "Si", "Ge", "Si", "Ge", "Ge", "Ge", "Ge", "Ge", "Ge", "Si", "Ge", "Ge", "Ge", "Ge", "Ge", "Ge", "Si", "Si", "Si", "Si", "Ge", "Ge", "Ge", "Ge", "Si", "Ge", "Si", "Ge", "Ge", "Si", "Ge", "Ge", "Ge"], "positions_A": [[0.004, -0.02, 0.688], [1.969, -0.002, 2.135], [1.971, 1.982, 3.549], [-0.0, 1.981, 4.981], [-0.001, -0.002, 6.4], [1.98, -0.0, 7.824], [1.979, 1.979, 9.252], [-0.001, 1.978, 10.678], [-0.001, -0.0, 12.105], [1.987, 0.001, 13.521], [1.982, 1.972, 14.953], [-0.001, 1.941, 16.371], [0.005, 3.976, 0.679], [1.975, 3.959, 2.121], [1.978, 5.932, 3.554], [-0.003, 5.932, 4.975], [-0.001, 3.958, 6.403], [1.979, 3.957, 7.825], [1.979, 5.934, 9.251], [0.0, 5.936, 10.677], [-0.001, 3.957, 12.103], [1.973, 3.957, 13.534], [1.979, 5.942, 14.95], [0.006, 5.973, 16.383], [3.953, 0.009, 0.727], [5.945, 0.005, 2.125], [5.943, 1.982, 3.549], [3.957, 1.98, 4.967], [3.958, 0.001, 6.396], [5.934, 0.0, 7.826], [5.935, 1.979, 9.252], [3.957, 1.983, 10.678], [3.958, -0.001, 12.092], [5.927, -0.002, 13.524], [5.932, 1.971, 14.951], [3.958, 1.997, 16.385], [3.952, 3.947, 0.693], [5.939, 3.951, 2.11], [5.936, 5.932, 3.541], [3.96, 5.934, 4.972], [3.958, 3.956, 6.398], [5.935, 3.956, 7.826], [5.935, 5.934, 9.251], [3.957, 5.931, 10.676], [3.957, 3.958, 12.112], [5.941, 3.959, 13.537], [5.935, 5.942, 14.961], [3.95, 5.917, 16.385], [0.004, 7.921, 17.794], [1.948, 0.024, 19.156], [1.977, 1.951, 20.521], [0.031, 1.968, 21.924], [0.032, 7.882, 23.348], [1.978, 7.899, 24.755], [1.974, 1.948, 26.122], [0.006, 1.94, 27.559], [0.003, 3.951, 17.751], [2.001, 3.931, 19.155], [1.949, 5.963, 20.534], [0.006, 5.944, 21.934], [0.004, 3.987, 23.309], [1.969, 3.973, 24.752], [1.979, 5.969, 26.178], [0.01, 5.973, 27.564], [3.952, 7.914, 17.807], [5.965, 7.912, 19.134], [5.936, 1.944, 20.529], [3.925, 1.959, 21.924], [3.925, 7.909, 23.372], [5.936, 7.902, 24.75], [5.941, 1.975, 26.147], [3.951, 1.994, 27.557], [3.954, 3.957, 17.762], [5.913, 3.96, 19.143], [5.965, 5.971, 20.544], [3.951, 5.953, 21.933], [3.952, 3.959, 23.333], [5.945, 3.969, 24.747], [5.935, 5.94, 26.204], [3.947, 5.925, 27.564], [0.005, 7.89, 28.953], [1.949, 0.011, 30.315], [1.978, 1.95, 31.664], [0.027, 1.976, 33.061], [0.013, 3.982, 28.9], [2.003, 3.944, 30.316], [1.951, 5.964, 31.711], [0.0, 5.937, 33.101], [3.953, 7.886, 28.961], [5.965, 7.901, 30.292], [5.936, 1.953, 31.659], [3.93, 1.961, 33.062], [3.945, 3.986, 28.906], [5.913, 3.973, 30.279], [5.963, 5.963, 31.706], [3.958, 5.951, 33.103]]}, "run_times": ["r²SCAN+rVV10 relaxation of a strained layer in VASP, 2 runs (4 to 32 atoms): 183 to 1,585 s each on 16 vCPUs (Intel Xeon).", "r²SCAN and HSE06 levels of a strained layer in VASP, 2 runs (4 to 32 atoms): 183 to 3,224 s each on 16 vCPUs (AMD EPYC, Intel Xeon).", "r²SCAN levels of a strained layer, without and with spin–orbit coupling, in VASP, 2 runs (4 to 32 atoms): 90 to 714 s each on 16 vCPUs (AMD EPYC, Intel Xeon).", "r²SCAN relaxation of the superlattice in VASP (96 atoms): 899 s on 60 vCPUs (Intel Xeon)."]}